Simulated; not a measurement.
{"fragment": "Si(CH3)2(N(C(CH3)(NCH3))(CH3))", "formula": "SiC6H15N2", "face": "Ni(111)", "about": "Part of a network of reactions for the thermal atomic layer deposition of Ni on itself. The slab was cut from the crystal at rev-vdW-DF2's lattice (a = 3.497 Å), and is 6.1 Å thick, with its lowest 50% of atoms held. It's a magnet in rev-vdW-DF2, with up to 0.7 μB on an atom, and the learned potentials that proposed its structures take no spin. In rev-vdW-DF2's tests of this slab with Cl, CO and an adatom, a finer k-mesh than the energies' moved an energy of adsorption by up to 0.01 eV (0.8%), a wider cell (where the site was the same) by 0.007 eV (0.4%), and more held layers by 0.01 eV (0.6%), where the percentages are of those energies' mean size. r²SCAN+rVV10 makes the clean slab a stronger magnet than rev-vdW-DF2 does (0.81 μB an atom against 0.65), and can stand apart on it: counted from CH₄ and H₂, it puts a C atom 0.48 eV higher, against at most 0.13 on the pure metals without spin.", "method": "Plane-wave PAW DFT. rev-vdW-DF2 made the structures and vibrations, from starts that learned potentials proposed, and r²SCAN+rVV10, optB88-vdW and RPBE are single points on those structures. optB88-vdW is close kin to rev-vdW-DF2, so their agreement shows little, and RPBE has no dispersion, so it binds large fragments too weakly. A star marks what is adsorbed. Each fragment is alone in its cell on a clean face, where a film that grows is crowded and rough. Energies are electronic, with no zero-point energy unless they say so. The slab is Ni64, with its lowest 32 atoms held, in a cell of 0.85 nm² by 25 Å, with a dipole correction. Its k-mesh is 2×2 shifted for structures and 3×3 shifted for energies, which are extrapolated from a Gaussian smearing of 0.2 eV. Each energy had a search for lower electronic states. rev-vdW-DF2's also tested for a magnet, and the other methods have spin only where it found one. Free molecules and solids were relaxed in rev-vdW-DF2 too, in cells and meshes of their own, and each method has one cutoff for them and the slab. Atoms count as bonded within 1.22 times the sum of their covalent radii plus 0.1 Å, and hollows of different stacking aren't told apart. Wavenumbers are with the slab held still, so by the reduced mass the stretch of a bond to one of its atoms is too low, by up to about half where that atom is much the lighter.", "search": "The learned potential PET-MAD relaxed 112 starts, which were made by docking it at random sites. It then tried 96 changes to the lowest. Another learned potential relaxed 144 more starts. DFT relaxed 5 of the proposed structures.", "known_errors": ["Against 9 binding energies of H, O and small molecules on Ru, Rh and Ir, derived from measurements, the mean absolute error was 0.33 eV (29% of the mean size) in rev-vdW-DF2, 0.49 (43%) in r²SCAN+rVV10, 0.33 (29%) in optB88-vdW and 0.29 (25%) in RPBE. In rev-vdW-DF2, all of them were too strong. RPBE's error is mostly that of NH₃ and two alkanes, which it binds too weakly or not at all. In rev-vdW-DF2, 7 differences between them of over 0.2 eV (0.61 on average) were 25% off, and 100% had the right sign. So rev-vdW-DF2 missed our pass mark (0.2 eV and 25%, with differences under 50% off and 85% right in sign). Trends between faces are barely tested. No measured case had a halogen, a precursor or a large ligand, or was on Mo or a compound.", "A random 75 early fragments were searched again, about three times as hard and from another seed. In rev-vdW-DF2 that found a state over 0.1 eV lower (3% of a mean formation energy) in 6 of them, by at most 0.8 eV. The larger ones among them had had about 50 to 65 starts on PET-MAD, where later ones have 112."], "first_starts_that_became_something_else_on_PET-MAD": {"Si(CH3)2(N(C(CH3)(NCH2))(CH3))* + H*": 3, "[CH3][N]1[C]2([CH3])[N]([CH3])[Si]12([CH3])[CH3]*": 1, "SiH(CH3)2(N(C(CH3)(NCH2))(CH3))*": 1, "SiH(CH3)2(N(C(CH2)(NCH3))(CH3))*": 1}, "formation_energy_eV": {"reaction": "6 CH4(g) + 2 NH3(g) + SiH4(g) → Si(CH3)2(N(C(CH3)(NCH3))(CH3))* + 9.5 H2(g)", "rev-vdW-DF2": 2.37, "r²SCAN+rVV10": 2.75, "optB88-vdW": 2.22, "RPBE": 5.82, "range": "3.60 eV, 109% of their mean size (0.53 eV without RPBE)", "signs": "agree"}, "in_rev-vdW-DF2": {"bonded": "N to 1 Ni (×2); Si to 3 Ni", "bonds_to_the_slab_Å": {"N5–Ni(s)": [1.95], "N11–Ni(s)": [2.1], "Si16–Ni(s)": [2.31, 2.4, 2.59]}, "own_bonds_Å": {"C1–N5": 1.47, "N5–C6": 1.3, "C6–C7": 1.5, "C6–N11": 1.4, "N11–C12": 1.48, "N11–Si16": 1.92, "Si16–C17": 1.91, "Si16–C21": 1.91}, "bader_charge_e": 0.07, "bader_charges_e": {"C1": 0.3, "N5": -1.1, "C6": 0.97, "C7": 0.02, "N11": -1.29, "C12": 0.3, "Si16": 2.01, "C17": -0.66, "C21": -0.67}, "work_function_eV": {"clean": 5.33, "with_it": 3.46}, "d_band_centre_of_the_bonded_atoms_when_clean_eV": -1.46, "moment_of_the_cell_μB": {"clean": 41.45, "with_it": 40.42}, "largest_move_of_a_slab_atom_Å": 0.19, "wavenumbers_cm-1": "50 59 79 97 121 130 140 167 180 196 204 209 232 240 255 267 298 329 334 356 424 427 509 540 610 627 634 709 733 764 794 832 937 994 1011 1072 1091 1097 1100 1131 1206 1217 1263 1350 1368 1378 1388 1392 1396 1400 1407 1414 1422 1433 1440 1453 1556 2886 2897 2902 2906 2940 2948 2975 2977 2980 2984 2989 2998 3021 3023 3081", "poses_and_their_eV_above_it_on_the_structures_mesh": [["N to 1 Ni (×2); Si to 3 Ni", 0.0], ["N to 1 Ni (×2); Si to 3 Ni", 0.02], ["N to 2 Ni; C to 1 Ni; N to 1 Ni; Si to 2 Ni", 0.08], ["N to 2 Ni; C to 1 Ni; N to 1 Ni; Si to 3 Ni", 0.14]], "structure_Å": "C1 0.00 0.00 2.81; H2 -0.13 -0.93 2.24; H3 1.08 0.22 2.83; H4 -0.37 -0.17 3.83; N5 -0.75 1.06 2.12; C6 -1.09 2.12 2.80; C7 -0.52 2.45 4.15; H8 -1.30 2.52 4.92; H9 0.22 1.71 4.47; H10 -0.01 3.43 4.10; N11 -2.05 3.00 2.27; C12 -2.07 4.35 2.87; H13 -2.84 4.95 2.36; H14 -1.10 4.86 2.71; H15 -2.31 4.33 3.95; Si16 -3.78 2.21 2.00; C17 -4.91 3.29 3.11; H18 -4.54 3.28 4.15; H19 -5.90 2.81 3.09; H20 -5.04 4.32 2.77; C21 -3.74 0.62 3.05; H22 -3.40 0.86 4.07; H23 -4.77 0.24 3.10; H24 -3.12 -0.19 2.64; Ni(s) -0.92 0.89 0.19; Ni(s) -2.15 3.07 0.18; Ni(s) -3.44 0.89 0.02; Ni(s) -4.65 3.03 0.02"}, "run_times": ["a search for a fragment's poses with the learned potential PET-MAD (88 atoms): 761 s on 16 vCPUs (Intel Xeon).", "relaxations with a learned potential, and not DFT (88 atoms): 20 s on one shared H100.", "rev-vdW-DF2 relaxation of a slab, 6 runs (64 to 88 atoms): 78 to 957 s each on 16 vCPUs (AMD EPYC, Intel Xeon).", "rev-vdW-DF2 single point on a slab, with a search for lower electronic states, 4 runs (64 to 88 atoms): 123 to 395 s each on 16 vCPUs (AMD EPYC, Intel Xeon).", "r²SCAN+rVV10 single point on a slab, with a search for lower electronic states, 2 runs (64 to 88 atoms): 859 to 1,656 s each on 16 vCPUs (AMD EPYC, Intel Xeon).", "optB88-vdW single point on a slab, with a search for lower electronic states, 2 runs (64 to 88 atoms): 303 to 463 s each on 16 vCPUs (Intel Xeon).", "RPBE single point on a slab, with a search for lower electronic states, 2 runs (64 to 88 atoms): 187 to 339 s each on 16 vCPUs (Intel Xeon).", "rev-vdW-DF2 force constants of an adsorbate by finite differences in the DFT code, 4 runs (88 atoms): 718 to 2,118 s each on 16 vCPUs (AMD EPYC, Intel Xeon)."]}